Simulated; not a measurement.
{"formula": "C4H6N7NaO2", "space_group": "P2_1/c", "property": "point defect", "of": {"defect": "S on O's site", "site": ["O", "4e", 0.3429, 0.1375, 0.6618]}, "method": {"name": "r²SCAN+rVV10 supercell at one k-point, searched from several starting structures in PBEsol, corrected for its size, and set against HSE06's band edges", "program": "VASP 6.6.1, with our DFT code for the band edges and the permittivity, and pydefect 0.10.1 for the correction"}, "notes": ["Charges from +2 to −2 were calculated, in a supercell of 160 atoms whose images lie 10.6 Å apart. There, at one mean-value k-point, away from Γ, VASP relaxed 17 defect structures with PBEsol, and then, with r²SCAN+rVV10, the best at each charge that the defect held. A relaxation stops, often at its first step in the second functional, once it is predicted to gain under 4 meV more in the first or 8 meV in the second, and that gain is counted. One that runs out of steps may have up to 50 meV left. The size correction (after Kumagai and Oba) uses a static permittivity of 3.9 to 5.0 by axis. Of two sites it is on the one that is lowest at a charge of 0, by 0.46 eV in PBEsol. Its other charges were started only there, and on another site its levels may differ.", "An electron that might trap itself beside it wasn't sought. Only the nearest neighbours are listed, so longer bonds may be left out.", "The remaining notes are on the crystal's structure and ground state.", "The gap in r²SCAN+rVV10 is typically 20 to 30% too narrow, by our tests."], "caution": "Some of these results are doubtful; see the notes after them.", "values": {"stable_charges": null, "transition_levels": null, "formation_energy_with_fermi_level_at_valence_band_top_eV": null, "formation_energy_with_fermi_level_in_mid_gap_eV": null}, "structure": {"cell": {"a": 7.972, "b": 6.94, "c": 14.892, "beta": 114.51}, "sites": [["Na", "4e", 0.1019, 0.2459, 0.0211], ["C", "4e", 0.2726, 0.1119, 0.87], ["C", "4e", 0.3309, 0.6735, 0.9516], ["C", "4e", 0.3659, 0.0028, 0.7351], ["C", "4e", 0.4754, 0.7356, 0.5356], ["O", "4e", 0.1113, 0.9475, 0.1077], ["O", "4e", 0.3429, 0.1375, 0.6618], ["N", "4e", 0.074, 0.5557, 0.8543], ["N", "4e", 0.1619, 0.6301, 0.9447], ["N", "4e", 0.1846, 0.5544, 0.8092], ["N", "4e", 0.3512, 0.1991, 0.9567], ["N", "4e", 0.3477, 0.6283, 0.8686], ["N", "4e", 0.3915, 0.0951, 0.8283], ["N", "4e", 0.4458, 0.6742, 0.6121], ["H", "4e", 0.1357, 0.5369, 0.6776], ["H", "4e", 0.1328, 0.0606, 0.8349], ["H", "4e", 0.2283, 0.6045, 0.6104], ["H", "4e", 0.2429, 0.5859, 0.2145], ["H", "4e", 0.4584, 0.1389, 0.6507], ["H", "4e", 0.4874, 0.5866, 0.2509]], "relaxed_in": "r²SCAN+rVV10", "starting_structure": "a measured one from the Crystallography Open Database"}, "ground_state": {"method": "r²SCAN+rVV10", "program": "our DFT code", "energy_above_hull_meV_per_atom": 222, "magnetic_order": "none"}, "notes_on_the_results": {"notes": ["The band edges are HSE06's, by our DFT code, 5.0 eV apart. Aligned by the mean electrostatic potential, HSE06's valence-band top lies 0.41 eV below r²SCAN+rVV10's, and its conduction-band bottom 0.49 eV above r²SCAN+rVV10's, whose gap is 4.13 eV with the supercell's settings. Unless it is said below, a deep level stays put while those edges move, so its depth changes by that edge's shift.", "The defect's levels aren't settled, since at a charge of +1 a run didn't finish or didn't settle.", "The study goes on without counting those runs of the defect, so none of the numbers below is settled. As the Fermi level rises through the gap, the defect's charge goes from +2 to +1, then 0. (+2/+1) isn't settled: it comes out 0.12 eV above the valence-band top and 4.92 eV below the conduction-band bottom, but would move towards the trapped hole's level by as much as that one is too deep. The crossing (+2/0) doesn't depend on that, and lies 0.88 eV above the valence-band top. (+1/0) lies 1.64 eV above the valence-band top and 3.39 eV below the conduction-band bottom: its hole traps itself on a single S (one with 1 C, 1 H and 1 Na neighbours). That comes from the closed shell's own orbital, counted from the band edge, which avoids the self-interaction that spreads such a carrier. This level moves with that edge, so HSE06's shift is no part of its depth.", "At a charge of 0, it has 1 H at 1.38 Å, where O had 1 H at 1.00 Å, and lies 0.3 Å off the site. At a charge of +2, it has 1 O at 1.67 Å and 1 C at 1.81 Å, where O had 1 H at 1.00 Å and 1 C at 1.39 Å (of which 1 H is now 2.04 Å away), and lies 0.3 Å off the site, and one O atom has moved 1.6 Å towards the defect's site. At a charge of +1 the defect has the trapped hole. 81% of its orbital is on one S. The S's bond to H, of 1.38 Å, lengthens by 0.64 Å, its bond to C, of 1.78 Å, lengthens by 0.01 Å, and its bond to Na, of 2.61 Å, lengthens by 0.07 Å. The S moves 0.20 Å out of the plane of those three. A bond forms between one H and one N, which close from 1.72 to 1.05 Å.", "Formation energy, not settled: 0.87 eV with the Fermi level in mid-gap (−0.89 eV at the valence-band top and 0.87 eV at the conduction-band bottom), with chemical potentials, counted from the elements at 0 K, of −0.21 eV for S and −2.30 eV for O, in equilibrium with elemental C, solid C₃H₆N₆, solid NaCON from our own calculations, solid NaC₃H₂O₃N₃·H₂O from the Materials Project and solid Na₂SO₄ from the Materials Project. By these energies the crystal can't form from H₂, N₂ and O₂ at 1000 K and 1 bar (−0.71 eV for H, −1.03 eV for N and −1.10 eV for O), so, of the growths that its competing phases allow, the one that needs the least of those gases is taken, whether or not it is the best. Where the energy is below zero, the defect would form until it had moved the Fermi level. These energies put the crystal 218 meV per atom above its competing phases of other formulas, so it is taken as level with them, which narrows the chemical potentials' range or fixes them.", "At a charge of +1 the defect can capture an electron from the conduction-band bottom, which frees 3.39 eV. Its luminescence isn't settled, since its levels aren't, so these numbers are only for information. The atoms then move, by 3.2 amu^½ Å in mass-weighted distance, and give 0.93 eV to phonons, so the emission peaks at 2.45 eV. Of that relaxation, 0.25 eV is the correction for the cell's size, mostly for the ions' polarisation beyond it. The motion and its forces are only those within the cell. By the forces that set off that motion, the phonons' mean energy is 104 meV, and so the Huang–Rhys factor is 9.0. That makes the band 0.73 eV wide at half its height in the cold, and 0.75 eV at 300 K. The two states' parabolas cross 1.6 eV up, which is the classical barrier to capture without light. Any error in HSE06's gap passes into these energies.", "At a charge of +1 at least one starting structure didn't settle, or rearranged the whole cell, and is left out."], "on_the_method": {"known_error": "This sort of defect wasn't checked systematically, but donors' levels deeper than 0.1 eV were 0.4 eV from measured ones on average, and anion vacancies' 0.6 eV; formation energies were 0.5 eV off for Schottky and Frenkel pairs, nearly all in halides, and a like calculation of neutral oxygen vacancies was 0.8 eV off."}}, "run_times": {"this_property": ["Our DFT code, r²SCAN single point, 2 runs (80 atoms): 11 s (18 k-points) and 20 s (60 k-points) on 16 vCPUs (AMD EPYC).", "Our DFT code, r²SCAN single point with band energies, 7 runs (80 atoms): from 12 s (18 k-points, bands at 10 k-points) to 35 s (18 k-points, bands at 67 k-points) on 16 vCPUs (AMD EPYC), summing to 2.5 min.", "Our DFT code, HSE06 single point with band energies (80 atoms, 8 k-points, bands at 3 k-points): 3.2 min on 32 vCPUs (AMD EPYC).", "Our DFT code, r²SCAN DFPT Γ-point phonons, permittivity and Born charges with their ground state (80 atoms, 18 k-points, further k-points of its own for the field's response): 5.9 min on 16 vCPUs (AMD EPYC).", "pydefect, finite-size charge corrections, 26 runs: 2 to 6 s each on 4 vCPUs, summing to 1.7 min.", "Its runs, timed or not, include those on the perfect crystal, and any on an element, but not those behind its hull of competing phases."]}}